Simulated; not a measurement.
{"formula": "Y3Mg3Rh2Au", "space_group": "P-62m", "property": "relaxed structure and formation energy", "method": {"name": "r²SCAN", "program": "dft", "known_error": "On alloys and other crystals with few anions or none in our tests, it missed measured formation enthalpies by 0.05 eV per atom and volumes by 1.5% on average. Its competing phases and elements may have used any of our builds. Put on one zero, their energies agreed within 0.13 meV per atom in nine of ten, but about one magnetic run in fifty ended in another state."}, "notes": ["A learned potential took the relaxation's first steps, and DFT finished it. No distortion of lower symmetry was looked for, except any that an order of spins or orbitals brings, so the crystal may be unstable against one.", "The values with spin–orbit coupling rest on a further run, with no atom moved. All the others leave it out.", "The hull is built from a list of measured and predicted phases of these elements, in the same method. Most of those were relaxed by a learned potential and then loosely by DFT, which in a few left the potential's cell as it was.", "In our tests the cohesive energies of 22 transition metals missed by 0.4 eV per atom on average, and a compound carries its elements' errors in proportion.", "The states at the Fermi level are averaged over about 0.1 eV.", "The formation energy is relative to hcp Y (ferromagnetic in r²SCAN, unlike the real metal; the moments lower that metal by about 40 meV per Y atom), hcp Mg, fcc Rh and fcc Au.", "Our list of phases has no other structure of this formula, so none was compared."], "values": {"formation_energy_eV_per_atom": -0.674, "energy_above_hull_meV_per_atom": 15, "cohesive_energy_eV_per_atom": 4.21, "band_gap_eV": 0.0, "states_at_fermi_level_per_eV_per_atom": 0.58, "unenhanced_sommerfeld_coefficient_mJ_per_K2_per_mol_of_atoms": 1.38, "density_g_per_cm3": 6.45, "volume_Å3_per_atom": 21.22, "magnetic_order": "none", "formation_energy_with_spin_orbit_eV_per_atom": -0.684, "band_gap_with_spin_orbit_eV": 0.0, "states_at_fermi_level_with_spin_orbit_per_eV_per_atom": 0.58, "dimensions_of_bonding": 3, "is_polar": false, "nearest_neighbours_Å": {"Mg–Au": 2.74, "Mg–Rh": 2.82, "Y–Rh": 3.0}, "neighbours": {"Y": "4 Rh at 3.00 Å, 1 Au at 3.09 Å and 6 Mg (2 at 3.17 and 4 at 3.36 Å)", "Mg": "2 Au at 2.74 Å, 2 Rh at 2.82 Å, 6 Y (2 at 3.17 and 4 at 3.36 Å) and 2 Mg at 3.23 Å", "Rh": "3 Mg at 2.82 Å and 6 Y at 3.00 Å", "Au": "6 Mg at 2.74 Å and 3 Y at 3.09 Å"}, "shortest_distances_of_other_pairs_Å": {"Y–Y": 3.85}, "lowest_mixture_of_other_formulas": [{"formula": "YMgRh", "space_group": "Pnma", "share_of_atoms": 0.667, "formation_energy_eV_per_atom": -0.664, "structure_is_by_analogy": true}, {"formula": "YMgAu", "space_group": "P-62m", "share_of_atoms": 0.333, "formation_energy_eV_per_atom": -0.738, "structure_is_from": "the Materials Project"}], "energy_above_that_mixture_meV_per_atom": 15}, "structure": {"cell": {"a": 7.406, "c": 4.021}, "sites": [["Y", "3f", 0.4166, 0, 0], ["Mg", "3g", 0.7484, 0, 0.5], ["Rh", "2d", "1/3", "2/3", 0.5], ["Au", "1a", 0, 0, 0]], "relaxed_in": "r²SCAN", "before_relaxation": {"source": "a calculated one from the Open Quantum Materials Database", "space_group": "P-62m", "cell": {"a": 7.41, "c": 4.034}, "sites": [["Y", "3f", 0.4169, 0, 0], ["Mg", "3g", 0.7472, 0, 0.5], ["Rh", "2d", "1/3", "2/3", 0.5], ["Au", "1a", 0, 0, 0]]}}, "notes_on_the_results": {"notes": ["No lower state came from starting with parallel or opposed spins."]}, "run_times": {"relaxation_and_ground_state": ["The learned potential PET-MAD, first guess at the structure, which DFT may not use (9 atoms): 15 s on 4 vCPUs (AMD EPYC).", "r²SCAN single point, 11 runs: from 11 s (9 atoms, 250 k-points, light settings) to 41 s (9 atoms, 225 k-points, spin-polarised, light settings) on 4 vCPUs (AMD EPYC), summing to 3.5 min.", "r²SCAN single point, 3 runs (18 atoms, spin-polarised, light settings): from 25 s to 32 s (both of those: 180 k-points) on 16 vCPUs (AMD EPYC), summing to 84 s.", "r²SCAN relaxation (9 atoms, 225 k-points, 4 steps): 23 s on 4 vCPUs (AMD EPYC).", "r²SCAN relaxation (9 atoms, 588 k-points, 4 steps): 12 s on 16 vCPUs (AMD EPYC).", "r²SCAN single point with band energies (9 atoms, 270 k-points, bands at 120 k-points): 11 s on 16 vCPUs (AMD EPYC).", "r²SCAN single point with density of states (9 atoms, 112 k-points, 896-point k-mesh for the density of states): 25 s on 4 vCPUs (AMD EPYC).", "r²SCAN+SOC single point with density of states (9 atoms, 112 k-points, 896-point k-mesh for the density of states): 20 s on 16 vCPUs (AMD EPYC).", "Together these used 52 vCPU-minutes."]}}